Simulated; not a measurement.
{"formula": "NbVGeC", "space_group": "P-3m1", "property": "optical response and colour of a metal", "method": {"name": "r²SCAN", "program": "dft", "known_error": "In our tests on 21 metals, its reflectance near 633 nm missed the measured one by 4 percentage points in the median, but by 19 to 28 in copper, TiN and AuAl₂, and in an earlier test by 38 in VN."}, "notes": ["The spectrum is that of independent particles, without local fields or spin–orbit coupling. The free electrons' damping isn't calculated, but taken as 0.1 eV. The transitions between bands are smeared by 0.1 eV, and their lifetimes, which would smooth peaks and dips, are left out.", "A reflectance is a flat surface's at normal incidence, and the colour is that of its mirror reflection in daylight. They and ε are means over polarisations. The film is free-standing and has that mean ε, and the sunlight is AM1.5G. The sphere is far smaller than the wavelength, and a value for a range is a mean over photon energy.", "The lowest plasmon is taken as the first energy at which ε₁ rises through zero with an ε₂ under 2, or under 5 if that zero is sharp. The strongest peak of energy loss can lie far higher. Over 8 eV ε₁ often grazes zero, so the plasmon can be many eV wide, and another zero could have counted. Its energy hasn't been tested against measurement."], "values": {"unscreened_plasma_energy_of_free_electrons_eV": 4.33, "least_unscreened_plasma_energy_over_polarisations_eV": 3.81, "polarisation_of_plasmon_and_onset": "across c", "lowest_plasmon_eV": 21.5, "interband_onset_eV": null, "reflectance_percent": {"450 nm": 46, "550 nm": 49, "633 nm": 53, "650 nm": 53}, "permittivity_at_633_nm": {"ε1": -0.54, "ε2": 18}, "interband_ε2": {"0.5 eV": 52, "0.75 eV": 49, "1 eV": 47, "1.25 eV": 39, "1.5 eV": 26, "2 eV": 18, "3 eV": 16, "5 eV": 14}, "plasmonic_quality_−ε1/ε2_at_633_nm": 0.03, "colour_CIELAB": {"L*": 76, "a*": 2, "b*": 3, "C*": 4}, "sunlight_absorbed_by_an_opaque_piece_percent": 42, "daylight_through_a_10_nm_film_percent": 27, "width_of_hyperbolic_range_eV": 0.0, "absorption_of_a_small_sphere_in_water_um2_per_um3": {"400 to 700 nm": 14, "700 to 1350 nm": 4.9}, "mean_interband_ε2_from_800_to_2500_nm": 43}, "structure": {"cell": {"a": 3.136, "c": 12.293}, "sites": [["Nb", "2d", "1/3", "2/3", 0.0986], ["V", "2d", "1/3", "2/3", 0.4177], ["Ge", "2d", "1/3", "2/3", 0.7344], ["C", "1a", 0, 0, 0], ["C", "1b", 0, 0, 0.5]], "relaxed_in": "r²SCAN", "starting_structure": "a calculated one, made by putting other elements into a structure from the Materials Project or the Crystallography Open Database and relaxing it with the learned potential PET-OMat"}, "ground_state": {"method": "r²SCAN", "program": "dft", "energy_above_hull_meV_per_atom": 41, "magnetic_order": "none"}, "notes_on_the_results": {"notes": ["The free electrons' plasma energy is 4.33 eV (4.6 across c and 3.8 along c). The plasmon is given for light polarised across c, where the crystal conducts best. That polarisation's ε₁ first rises through zero at 0.66 eV, but with an ε₂ of 54 that is too damped to count as a plasmon. The lowest zero that is sharp, or has little loss, is the plasmon at 21.50 eV.", "For light polarised across c, the ε₂ of the transitions between bands is already over 1 at 0.3 eV, the lowest energy that is looked at, so no onset is given. A clear window, in which it stays under 1 just above the plasmon, is looked for only where the plasmon lies under 5 eV.", "At 633 nm, by axis, ε is 1.5 + 18i across c and −4.6 + 20i along c. Depending on the polarisation, it reflects 50% across c and 58% along c, a contrast of 8 points.", "The absorption of a small sphere of it in water has no strong, clear peak between 0.5 and 5 eV, but rises to 32 μm² per μm³ by 5 eV. The sphere's plasmon needs ε₁ near −3.5 and a small ε₂.", "From 1.76 eV to 2.73 eV, ε₁ is negative for one polarisation and positive for another, and that is the widest of several such stretches. But to count as hyperbolic it has to be larger in size than ε₂ in both, and no such range is 0.05 eV wide. Within that stretch it comes nearest at 2.22 eV, where ε is 4.1 + 15i across c and −4.7 + 17i along c."]}, "run_times": {"this_property": ["r²SCAN single point with independent-particle optics (8 atoms, 784 k-points, 100 bands, k·p interpolation between the k-points): 76 s on 4 vCPUs (AMD EPYC)."]}}